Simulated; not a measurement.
{"step": "CH3NH2* → CH2NH2* + H*", "face": "θ-CuAl₂(101)", "about": "Part of a network of reactions for the thermal atomic layer deposition of CuAl2 on itself. The slab was cut from the crystal at rev-vdW-DF2's lattice (a = 6.044, c = 4.870 Å), and is 6.3 Å thick, with its lowest 42% of atoms held and Al and Cu outermost. In rev-vdW-DF2 its surface energy is 20% above that of the lowest face that was tried, (001), at chemical potentials midway between those of the film's equilibria with its two neighbouring solids. In rev-vdW-DF2's tests of this slab with Cl, CO and an adatom, a finer k-mesh than the energies' moved an energy of adsorption by up to 0.03 eV (2.5%), a wider cell (where the site was the same) by 0.01 eV (1.1%), and more held layers by 0.11 eV (10.4%), where the percentages are of those energies' mean size. By rev-vdW-DF2's static energies this ending would take up more Al even at the film's Al-poor limit, so a lone fragment here binds to a face that would probably be partly covered. The film is taken to be this form of the crystal, though it may grow in another, or be amorphous.", "method": "Plane-wave PAW DFT in our DFT code. rev-vdW-DF2 made the structures and vibrations, from starts that learned potentials proposed, and r²SCAN+rVV10, optB88-vdW and RPBE are single points on those structures. optB88-vdW is close kin to rev-vdW-DF2, so their agreement shows little, and RPBE has no dispersion, so it binds large fragments too weakly. A star marks what is adsorbed. Each fragment is alone in its cell on a clean face, where a film that grows is crowded and rough. Energies are electronic, with no zero-point energy unless they say so. The slab is Al48Cu24, with its lowest 30 atoms held, in a cell of 1.41 nm² by 22.5 Å, with a dipole correction. Its k-mesh is 2×2 shifted for structures and 3×3 shifted for energies, which are extrapolated from a Gaussian smearing of 0.2 eV. Each energy had a search for lower electronic states. rev-vdW-DF2's also tested for a magnet, and the other methods have spin only where it found one. Wavenumbers are with the slab held still, so by the reduced mass the stretch of a bond to one of its atoms is too low, by up to about half where that atom is much the lighter. Reactants and products are each at their lowest found, and apart, from runs that aren't among those timed here. Free molecules and solids were relaxed in rev-vdW-DF2 too, in cells and meshes of their own, and each method has one cutoff for them and the slab. Atoms count as bonded within 1.22 times the sum of their covalent radii plus 0.1 Å, and hollows of different stacking aren't told apart.", "search": "The learned potential PET-MAD began 18 scans and 40 guesses with the bonds half made, and refined the lowest, which it also tried at 24 other places. Another learned potential climbed from 32 copies of the lowest tops. DFT tried 4 of the lowest paths, and a lower one may exist. Moves between sites and conformers are taken to be faster than the step. One calculator jumped between all these structures, which is the likely cause of any warning on its trajectory's energy.", "known_errors": ["Against 15 barriers of small molecules on Ru, Rh, Ir and NiAl, derived from measurements (three are those of functionals that match molecular beams, one of them RPBE), the mean absolute error was 0.41 eV (46% of the mean size) in rev-vdW-DF2, 0.50 (55%) in r²SCAN+rVV10, 0.35 (39%) in optB88-vdW and 0.16 (18%) in RPBE. On average rev-vdW-DF2 put the 7 from the gas 0.56 eV (77%) too low, the 5 splittings on the surface 0.29 eV (31%) too low and the 3 recombinations 0.28 eV (22%) too high. In rev-vdW-DF2, 29 differences between them of over 0.2 eV (0.87 on average) were 58% off, and 86% had the right sign. So rev-vdW-DF2 missed our pass mark (0.2 eV and 25%, with differences under 50% off and 85% right in sign). RPBE met it. Trends between faces are barely tested. No measured case had a halogen, a precursor or a large ligand, or was on Mo or a silicide.", "A random 162 steps were searched again on PET-MAD alone, about three times as hard and from another seed. In rev-vdW-DF2 its top was over 0.1 eV lower (about 14% of a typical barrier) in 24, and that much higher in 11. Only 10 of the lower ones were converged saddles that lead to the products, and those were at most 0.5 eV lower.", "As a test of the program alone, VASP made r²SCAN+rVV10 single points on the same structures for 1099 steps of smaller fragments without spin. Its barriers differed from our DFT code's by a mean 0.004 eV (0.6% of their mean size), and by at most 0.03."], "outcome": "The top is a saddle that was converged on DFT's forces, with a negative curvature along its mode. DFT relaxations from its two sides gave the structures before and after it. Those could stop at 0.05 eV/Å, so either may be a shelf and no true minimum.", "top_above_the_reactants_eV": {"rev-vdW-DF2": 1.65, "r²SCAN+rVV10": 1.58, "optB88-vdW": 1.73, "RPBE": 1.84, "range": "0.26 eV, 15% of their mean size (0.15 eV without RPBE)"}, "top_above_the_free_molecule_eV": {"rev-vdW-DF2": 0.59, "r²SCAN+rVV10": 0.35, "optB88-vdW": 0.67, "RPBE": 1.27, "range": "0.92 eV, 128% of their mean size (0.32 eV without RPBE)", "signs": "agree"}, "reaction_energy_eV": {"rev-vdW-DF2": 0.33, "r²SCAN+rVV10": 0.22, "optB88-vdW": 0.3, "RPBE": 0.54, "range": "0.32 eV, 92% of their mean size (0.11 eV without RPBE)", "signs": "agree"}, "rates": {"about": "By transition-state theory, at kT/h over the highest in free energy of the top and the two sides, with no tunnelling, diffusion or count of equivalent paths. Where two fragments meet, a constant is per site, and is to be multiplied by both coverages. The adsorbate's atoms vibrate harmonically on a rigid slab, with imaginary modes and those under 50 cm⁻¹ raised to that, which understates the entropy of what is loosely bound.", "°C": [200, 300, 400], "forward": {"rev-vdW-DF2_zero_point_change_to_the_top_eV": -0.17, "rev-vdW-DF2_prefactor_over_the_top_at_300_°C_per_s": "7.2e+11", "log10_rate_constant_per_s": {"rev-vdW-DF2": [-3.9, -1.2, 0.8], "r²SCAN+rVV10": [-3.1, -0.5, 1.4], "optB88-vdW": [-4.7, -1.8, 0.3], "RPBE": [-5.9, -2.8, -0.6], "range": [2.8, 2.3, 2.0], "range_without_RPBE": [1.6, 1.3, 1.1]}}, "backward": {"rev-vdW-DF2_zero_point_change_to_the_top_eV": -0.03, "rev-vdW-DF2_prefactor_over_the_top_at_300_°C_per_s": "1.1e+13", "log10_rate_constant_per_s": {"rev-vdW-DF2": [-0.8, 1.6, 3.4], "r²SCAN+rVV10": [-1.2, 1.3, 3.1], "optB88-vdW": [-2.0, 0.7, 2.6], "RPBE": [-0.6, 1.9, 3.6], "range": [1.4, 1.2, 1.0], "range_without_RPBE": [1.2, 0.9, 0.8]}}, "from_the_gas": {"about": "Of an ideal gas that is trapped at every collision, and then either leaves or takes this step, on 15 sites a nm².", "collisions_per_site_and_s_at_10_Pa": [14000.0, 13000.0, 12000.0], "log10_chance_per_collision": {"rev-vdW-DF2": [-9.9, -8.8, -8.1], "r²SCAN+rVV10": [-7.3, -6.7, -6.2], "optB88-vdW": [-10.7, -9.5, -8.7], "RPBE": [-17.2, -14.9, -13.2], "range": [9.9, 8.2, 7.0], "range_without_RPBE": [3.4, 2.8, 2.5]}}}, "in_rev-vdW-DF2": {"apart": {"CH3NH2*": "N to 1 Al", "CH2NH2*": "C to 1 Al; N to 1 Al", "H*": "H to 1 Al and 1 Cu"}, "along_the_path": {"before": {"eV_against_the_top_on_the_structures_mesh": -1.62, "parting_C1–H2_Å": 1.1, "bonded": "N to 1 Al"}, "top": {"eV_against_the_top_on_the_structures_mesh": 0.0, "parting_C1–H2_Å": 1.68, "bonded": "C to 1 Cu; H to 1 Cu; N to 1 Al"}, "after": {"eV_against_the_top_on_the_structures_mesh": -0.66, "parting_C1–H2_Å": 2.72, "bonded": "C to 1 Cu; H to 1 Al and 1 Cu; N to 1 Al"}}, "at_the_top": {"bonds_to_the_slab_Å": {"C1–Cu(s)": [2.18], "H2–Cu(s)": [1.55], "N5–Al(s)": [2.01]}, "own_bonds_Å": {"C1–H3": 1.1, "C1–H4": 1.1, "C1–N5": 1.5, "N5–H6": 1.03, "N5–H7": 1.03}, "bader_charge_e": -0.51, "bader_charges_e": {"C1": 0.08, "H2": -0.17, "H3": 0.03, "H4": 0.02, "N5": -1.22, "H6": 0.37, "H7": 0.37}, "work_function_eV": {"clean": 4.6, "with_it": 3.96}, "d_band_centre_of_the_bonded_atoms_when_clean_eV": -3.3, "largest_move_of_a_slab_atom_Å": 0.68, "wavenumbers_cm-1": "1116i 85 174 195 327 376 469 628 693 931 1012 1049 1190 1244 1427 1550 1705 2958 3018 3214 3295", "structure_Å": "C1 0.00 0.00 1.74; H2 1.16 -1.01 1.07; H3 -1.07 -0.26 1.73; H4 0.44 -0.37 2.67; N5 0.15 1.48 1.62; H6 1.15 1.74 1.58; H7 -0.25 1.99 2.43; Cu(s) 0.45 -0.71 -0.28; Al(s) -0.65 1.98 -0.15"}}, "notes": ["No barrier was sought between the gas and its adsorbed state."], "run_times": ["a search for a fragment's poses with the learned potential PET-MAD (79 atoms): 148 s on 16 vCPUs (AMD EPYC).", "a search for a step's saddles with the learned potential PET-MAD (79 atoms): 1,525 s on 16 vCPUs (AMD EPYC).", "rev-vdW-DF2 search for a saddle and its ends in our DFT code, with the learned potential PET-MAD choosing the steps, 2 runs (79 atoms): 306 to 1,703 s each on 16 vCPUs (AMD EPYC, Intel Xeon).", "rev-vdW-DF2 relaxation of a slab in our DFT code (72 atoms): 53 s on 16 vCPUs (Intel Xeon).", "rev-vdW-DF2 single point on a slab in our DFT code, with a search for lower electronic states, 3 runs (72 to 79 atoms): 18 to 514 s each on 16 vCPUs (AMD EPYC, Intel Xeon).", "r²SCAN+rVV10 single point on a slab in our DFT code, with a search for lower electronic states, 2 runs (72 to 79 atoms): 123 to 152 s each on 16 vCPUs (AMD EPYC, Intel Xeon).", "optB88-vdW single point on a slab in our DFT code, with a search for lower electronic states, 2 runs (72 to 79 atoms): 28 to 177 s each on 16 vCPUs (AMD EPYC, Intel Xeon).", "RPBE single point on a slab in our DFT code, with a search for lower electronic states, 2 runs (72 to 79 atoms): 21 to 37 s each on 16 vCPUs (AMD EPYC).", "searches for saddles and their ends with a learned potential, and not DFT (79 atoms): 33 s on one shared H100.", "rev-vdW-DF2 force constants of an adsorbate by finite differences in our DFT code, 2 runs (79 atoms): 237 to 395 s each on 16 vCPUs (AMD EPYC, Intel Xeon)."]}